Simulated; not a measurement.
{"formula": "Fe3AuN", "space_group": "Pm-3m", "property": "optical response and colour of a metal", "method": {"name": "r²SCAN", "program": "dft", "known_error": "In our tests on 21 metals, its reflectance near 633 nm missed the measured one by 4 percentage points in the median, but by 19 to 28 in copper, TiN and AuAl₂, and in an earlier test by 38 in VN."}, "notes": ["The spectrum is that of independent particles, without local fields or spin–orbit coupling. The free electrons' damping isn't calculated, but taken as 0.1 eV. The transitions between bands are smeared by 0.1 eV, and their lifetimes, which would smooth peaks and dips, are left out.", "A reflectance is a flat surface's at normal incidence, and the colour is that of its mirror reflection in daylight. They and ε are means over polarisations. The film is free-standing and has that mean ε, and the sunlight is AM1.5G. The sphere is far smaller than the wavelength, and a value for a range is a mean over photon energy.", "r²SCAN puts the filled d bands of Au too high, so any transitions from them begin too low, in a true metal by some tenths of an eV. These are the figures of the magnetic order that is given, and can change much with that order. The plasma energy and colour can be far off if the moments are false.", "The lowest plasmon is taken as the first energy at which ε₁ rises through zero with an ε₂ under 2, or under 5 if that zero is sharp. The strongest peak of energy loss can lie far higher. Over 8 eV ε₁ often grazes zero, so the plasmon can be many eV wide, and another zero could have counted. Its energy hasn't been tested against measurement.", "The remaining notes are on the crystal's structure and ground state.", "r²SCAN can give a metal moments that are too large, or that the real one lacks, and can choose the wrong order."], "structure": {"cell": {"a": 3.881}, "sites": [["Fe", "3c", 0, 0.5, 0.5], ["Au", "1a", 0, 0, 0], ["N", "1b", 0.5, 0.5, 0.5]], "relaxed_in": "r²SCAN", "starting_structure": "a calculated one, made by putting other elements into a structure from the Materials Project or the Crystallography Open Database and relaxing it with the learned potential PET-OMat"}, "values": {"unscreened_plasma_energy_of_free_electrons_eV": 3.36, "lowest_plasmon_eV": 10.75, "interband_onset_eV": null, "reflectance_percent": {"450 nm": 46, "550 nm": 48, "633 nm": 50, "650 nm": 51}, "permittivity_at_633_nm": {"ε1": 3.0, "ε2": 19}, "interband_ε2": {"0.5 eV": 46, "0.75 eV": 36, "1 eV": 34, "1.25 eV": 19, "1.5 eV": 18, "2 eV": 18, "3 eV": 15, "5 eV": 14}, "colour_CIELAB": {"L*": 75, "a*": 2, "b*": 2, "C*": 3}, "sunlight_absorbed_by_an_opaque_piece_percent": 47, "daylight_through_a_10_nm_film_percent": 27, "absorption_of_a_small_sphere_in_water_um2_per_um3": {"400 to 700 nm": 14, "700 to 1350 nm": 6.2}, "mean_interband_ε2_from_800_to_2500_nm": 29}, "ground_state": {"method": "r²SCAN", "program": "dft", "energy_above_hull_meV_per_atom": 0, "magnetic_order": "ferromagnetic"}, "notes_on_the_results": {"notes": ["The mean ε₁ first rises through zero at 0.89 eV, but with an ε₂ of 34 that is too damped to count as a plasmon. The lowest zero that is sharp, or has little loss, is the plasmon at 10.75 eV.", "Up to 8 eV, the mean ε₂ of the transitions between bands has a local peak of 14 at 5.1 eV. It is already over 1 at 0.3 eV, the lowest energy that is looked at, so no onset is given. A clear window, in which it stays under 1 just above the plasmon, is looked for only where the plasmon lies under 5 eV.", "Between 0.5 and 5 eV, a small sphere of it in water absorbs with its most prominent peak at 4.12 eV, where its cross-section for each volume is 43 μm² per μm³ and ε is 0.72 + 8.0i. The sphere's plasmon needs ε₁ near −3.5 and a small ε₂."]}, "run_times": {"this_property": ["r²SCAN single point with independent-particle optics (5 atoms, 1,458 k-points, 76 bands, k·p interpolation between the k-points, spin-polarised): 53 s on 4 vCPUs (AMD EPYC)."]}}